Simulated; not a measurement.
{"reaction": "Se(SiH3)Cl → SeCl + SiH3", "what": "Loss of SiH3 from chloro(silyl)selenium as a radical, in the gas", "ligands": {"SiH3": "silyl"}, "about": "Each species is calculated as one uncharged molecule in vacuum, in its lowest form found, whatever its form in a real solid, liquid or vapour. Molecules are chosen to fill series, and some have never been made.", "series": ["Loss of SiH3 from M(SiH3)Cl as a radical, in the gas", "Loss of X from SeClX as a radical, in the gas", "Loss of SiH3 from Se(SiH3)Z as a radical, in the gas"], "method": {"program": "The DFT code, in Gaussian basis sets, with all electrons and scalar relativity (X2C).", "structures": "Shapes, conformers and spins were searched with the learned potential OrbMol-v2. The lowest few of each spin were then relaxed in PBE0-D3(BJ), which also gave the harmonic vibrations. That used x2c-TZVPPall on C and H, and the energies' basis on other atoms.", "energies": "Single points on those structures, each with a search for lower electronic states, in x2c-TZVPPall (quadruple zeta from K on) with added diffuse functions, and with no counterpoise correction. Open shells are unrestricted, and so is a singlet where that lowers it. Each species has the spin that is lowest in ωB97M-V, which is the main method. ωB97M(2) is a double hybrid.", "CCSD(T)": "On restricted Hartree–Fock orbitals, in x2c-TZVPPall, plus MP2's change on going to x2c-QZVPPall with added diffuse functions. Hf to Hg instead have cc-pwCVTZ-PP and cc-pwCVQZ-PP, with core potentials. The valence is correlated, with any shells just under it, and the rest is frozen. It isn't extrapolated to a complete basis.", "thermal_terms": "An ideal gas at 1 bar, of rigid rotors with PBE0-D3(BJ)'s unscaled harmonic vibrations. The entropy of modes under about 100 cm⁻¹ is damped by Grimme's formula. Only one conformer counts, so entropies and free energies of floppy molecules are rough. All the methods share these terms, and the spin–orbit shift.", "charges_and_bond_orders": "Intrinsic charges and spin populations come from the DFT code's own form of intrinsic atomic orbitals, and bond orders are Wiberg–Mayer indices in similar orbitals.", "spin_orbit_coupling": "Only degenerate radicals' first-order lowering is counted, from their PBE0 orbitals, or for a free atom from the DFT code's built-in PBE atom."}, "check_against_measurements": "On 36 measured main-group bond enthalpies (nearly all to H, halogens or alkyls, and none of them to Ga or In), ωB97M-V is off by a mean of 10 kJ/mol (3.1%), and passes the marks that were set beforehand. Its changes between like molecules are 18% off, and 40 of the 40 clear ones have the right sign. The other methods' mean errors are PBE0-D3(BJ) 4.7% on 39, r²SCAN-D4 5.4% on 39, ωB97M(2) 3.3%, CCSD(T) 3.3% on 38. Cases that the two ωB97M functionals were probably fitted to don't count for those.", "check_of_the_search": "Of 139 random reactions that were searched again, with 2.5 times the effort and other random starts, 0 of 263 species and 2 of 32 saddles came out over 4 kJ/mol lower. The largest fall in a barrier was 41 kJ/mol (13%). The reaction enthalpies moved by a mean of 0.1 kJ/mol (0.04%). That leaves out 1 whose repeat hadn't ended.", "products_less_reactants": {"enthalpy_at_298_K_kJ_per_mol": {"ωB97M-V": 294.3, "PBE0-D3(BJ)": 288.1, "r²SCAN-D4": 279.6, "ωB97M(2)": 299.4, "CCSD(T)": 294.7}, "agreement": "The 5 values agree on its sign. They span 20 kJ/mol, or 7% of ωB97M-V's.", "its_parts_kJ_per_mol": {"ωB97M-V electronic energy": 313.1, "spin–orbit shift": -10.5, "PBE0-D3(BJ) zero-point energy": -11.7, "heating to 298 K": 3.3}, "PBE0-D3(BJ)_entropy_at_298_K_J_per_mol_K": 141, "ωB97M-V_Gibbs_energy_at_1_bar_kJ_per_mol": {"298 K": 252, "500 K": 223, "700 K": 195}, "D3(BJ)_dispersion's_part_of_PBE0's_value_kJ_per_mol": 7.7}, "the_broken_bond_in_PBE0-D3(BJ)": {"ligand": "SiH3", "distances_Å": {"Se–Si": 2.283}, "bond_order": 0.98, "relaxed_force_constant_N_per_m": 195, "ligand's_intrinsic_charge_e": 0.2, "ligand's_Bader_charge_e": 0.64, "electronic_energy_to_part_the_unrelaxed_fragments_kJ_per_mol": 309, "their_relaxation_afterwards_kJ_per_mol": {"the rest": -3, "the ligand": 0}}, "ceilings_on_the_rate": {"method": "A rough ceiling, as no path was searched: the equilibrium constant, times the rate at which the two products would rejoin if every collision of hard spheres 5 Å across did so, and at most kT/h. A barrier to rejoining, a change of spin or the need to line up makes the real rate lower, perhaps by powers of ten. It's the forward rate alone, in the high-pressure limit, so a small molecule at a reactor's pressure can be far slower, and a surface far faster. The rates aren't checked against measurements, and an error of 10 kJ/mol changes one 8-fold at 300 °C. The methods share their entropies, whose error can be tenfold too, and isn't in the spread.", "200 °C": {"log10_of_the_rate_per_s": {"ωB97M-V": -15.2, "PBE0-D3(BJ)": -14.5, "r²SCAN-D4": -13.6, "ωB97M(2)": -15.7, "CCSD(T)": -15.2}, "spread_across_methods_in_powers_of_ten": 2.2, "in_ωB97M-V": {"set_by": "the products' parting", "ΔH_kJ_per_mol": 294, "log10_of_the_prefactor_of_exp(−ΔH/RT)_per_s": 17.2}}, "300 °C": {"log10_of_the_rate_per_s": {"ωB97M-V": -9.6, "PBE0-D3(BJ)": -9.0, "r²SCAN-D4": -8.2, "ωB97M(2)": -10.0, "CCSD(T)": -9.6}, "spread_across_methods_in_powers_of_ten": 1.8, "in_ωB97M-V": {"set_by": "the products' parting", "ΔH_kJ_per_mol": 293, "log10_of_the_prefactor_of_exp(−ΔH/RT)_per_s": 17.1}}, "400 °C": {"log10_of_the_rate_per_s": {"ωB97M-V": -5.6, "PBE0-D3(BJ)": -5.1, "r²SCAN-D4": -4.5, "ωB97M(2)": -6.0, "CCSD(T)": -5.6}, "spread_across_methods_in_powers_of_ten": 1.5, "in_ωB97M-V": {"set_by": "the products' parting", "ΔH_kJ_per_mol": 292, "log10_of_the_prefactor_of_exp(−ΔH/RT)_per_s": 17.1}}}, "species": [{"species": "Se(SiH3)Cl", "name": "chloro(silyl)selenium", "formula": "H3ClSeSi", "spin": "singlet", "starts_relaxed": {"by the learned potential": 24, "by DFT, until clearly higher": 3}, "in_PBE0-D3(BJ)": {"bonds_to_the_centre": [{"ligand": "SiH3", "count": 1, "distances_Å": {"Se–Si": 2.283}, "bond_order": 0.98, "relaxed_force_constant_N_per_m": 195, "ligand's_intrinsic_charge_e": 0.2}, {"ligand": "Cl", "count": 1, "distances_Å": {"Se–Cl": 2.173}, "bond_order": 0.93, "relaxed_force_constant_N_per_m": 253, "ligand's_intrinsic_charge_e": -0.22}], "angles_degrees": {"Cl–Se–Si": [95]}, "centre's_charge_e": {"intrinsic": 0.02, "Bader": -0.3}, "dipole_moment_D": 1.73, "highest_filled_level_eV": -7.01, "orbital_gap_eV": 4.57, "zero_point_energy_kJ_per_mol": 69.8, "entropy_at_298_K_J_per_mol_K": 321, "strongest_harmonic_infrared_bands_[cm⁻¹,km/mol]": [[882, 288], [912, 39], [948, 47], [2221, 62], [2247, 128]], "atoms_Å": "Se 0.000 0.000 0.000; Si -0.798 0.155 -2.134; H -1.424 1.501 -2.167; H 0.314 0.060 -3.107; H -1.800 -0.906 -2.386; Cl 0.827 -1.994 -0.247"}}, {"species": "SeCl", "name": "selenium monochloride", "formula": "ClSe", "spin": "doublet", "⟨S²⟩_in_ωB97M-V": 0.753, "starts_relaxed": {"by the learned potential": 8, "by DFT, until clearly higher": 1}, "in_PBE0-D3(BJ)": {"bonds_to_the_centre": [{"ligand": "Cl", "count": 1, "distances_Å": {"Se–Cl": 2.117}, "bond_order": 1.16, "relaxed_force_constant_N_per_m": 298, "ligand's_intrinsic_charge_e": -0.13}], "centre's_charge_e": {"intrinsic": 0.13, "Bader": 0.3}, "centre's_intrinsic_spin_population": 0.89, "dipole_moment_D": 0.67, "highest_filled_level_eV": -6.81, "orbital_gap_eV": 2.36, "zero_point_energy_kJ_per_mol": 2.7, "entropy_at_298_K_J_per_mol_K": 245, "strongest_harmonic_infrared_bands_[cm⁻¹,km/mol]": [[455, 21]], "atoms_Å": "Se 0.000 0.000 0.000; Cl -0.009 -1.930 0.871"}}, {"species": "SiH3", "name": "silyl radical", "formula": "H3Si", "smiles": "[SiH3]", "spin": "doublet", "⟨S²⟩_in_ωB97M-V": 0.751}], "run_times": ["search over shapes, conformers and spins, with the learned potential OrbMol-v2, 3 runs (2 to 6 atoms): 10 to 22 s each on 4 vCPUs (AMD EPYC).", "PBE0-D3(BJ) relaxations and vibrations, in the DFT code, 3 runs (2 to 6 atoms): 9 to 112 s each on 4 vCPUs (AMD EPYC).", "single points in four functionals, with PBE0's charges and bond orders, in the DFT code, 3 runs (2 to 6 atoms): 11 to 62 s each on 4 vCPUs (AMD EPYC).", "CCSD(T) in a triple-zeta basis, and MP2 in a quadruple-zeta one, in the DFT code (6 atoms): 17 s on 8 vCPUs (AMD EPYC).", "CCSD(T) in a triple-zeta basis, and MP2 in a quadruple-zeta one, in the DFT code, 2 runs (2 to 4 atoms): 4 to 16 s each on 4 vCPUs (AMD EPYC).", "PBE0-D3(BJ) single points of the two unrelaxed fragments, in the DFT code (2 atoms): 6 s on 4 vCPUs (AMD EPYC)."]}